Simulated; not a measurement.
{"formula": "Hf2FeIr", "space_group": "P4/mmm", "property": "relaxed structure and formation energy", "method": {"name": "r²SCAN", "program": "dft", "known_error": "On magnetic metals in our tests, it missed measured formation enthalpies by 0.08 eV per atom and volumes by 2% on average. Its competing phases and elements may have used any of our builds. Put on one zero, their energies agreed within 0.13 meV per atom in nine of ten, but about one magnetic run in fifty ended in another state."}, "notes": ["A learned potential took the relaxation's first steps, and DFT finished it. No distortion of lower symmetry was looked for, except any that an order of spins or orbitals brings, so the crystal may be unstable against one.", "The values with spin–orbit coupling rest on a further run, with no atom moved and the spins started along c. All the others leave it out.", "The hull is built from a list of measured and predicted phases of these elements, in the same method. Most of those were relaxed by a learned potential and then loosely by DFT, which in a few left the potential's cell as it was.", "In our tests the cohesive energies of 22 transition metals missed by 0.4 eV per atom on average, and a compound carries its elements' errors in proportion.", "The states at the Fermi level are averaged over about 0.1 eV.", "The formation energy is relative to hcp Hf, ferromagnetic bcc Fe and fcc Ir.", "r²SCAN puts the magnetic metals Cr, Fe and Co too low in energy beside many of their compounds, so one that has been made can seem unstable, most of all where that element is among its competing phases. In our tests, the formation energies of CoSb, Co₂P, Zr₂Co, HfCo₂, FeGe, FeSi and Cr₃Si lay about 0.1 to 0.2 eV per atom above measured ones, but those of Pt's alloys with Cr or Fe (CrPt₃, FePt, FePt₃ and Fe₃Pt) lay about as far below.", "r²SCAN can give a metal moments that are too large, or that the real one lacks, and can choose the wrong order."], "structure": {"cell": {"a": 3.201, "c": 6.466}, "sites": [["Hf", "2g", 0, 0, 0.2392], ["Fe", "1c", 0.5, 0.5, 0], ["Ir", "1d", 0.5, 0.5, 0.5]], "relaxed_in": "r²SCAN", "before_relaxation": {"source": "a calculated one from the Open Quantum Materials Database", "space_group": "P4/mmm", "cell": {"a": 3.207, "c": 6.429}, "sites": [["Hf", "2g", 0, 0, 0.2395], ["Fe", "1c", 0.5, 0.5, 0], ["Ir", "1d", 0.5, 0.5, 0.5]]}}, "values": {"formation_energy_eV_per_atom": -0.61, "energy_above_hull_meV_per_atom": 54, "cohesive_energy_eV_per_atom": 6.74, "band_gap_eV": 0.0, "states_at_fermi_level_per_eV_per_atom": 0.44, "unenhanced_sommerfeld_coefficient_mJ_per_K2_per_mol_of_atoms": 1.04, "density_g_per_cm3": 15.17, "volume_Å3_per_atom": 16.56, "magnetic_order": "ferromagnetic", "kind_of_order_is_decided_in_this_method": true, "net_moment_μB_per_formula_unit": 0.96, "formation_energy_with_spin_orbit_eV_per_atom": -0.617, "band_gap_with_spin_orbit_eV": 0.0, "states_at_fermi_level_with_spin_orbit_per_eV_per_atom": 0.45, "dimensions_of_bonding": 3, "is_polar": false, "nearest_neighbours_Å": {"Hf–Fe": 2.74, "Hf–Ir": 2.82}, "neighbours": {"Hf": "4 Fe at 2.74 Å, 4 Ir at 2.82 Å and 6 Hf (1 at 3.09, 4 at 3.20 and 1 at 3.37 Å)", "Fe": "8 Hf at 2.74 Å, 4 Fe at 3.20 Å and 2 Ir at 3.23 Å", "Ir": "8 Hf at 2.82 Å, 4 Ir at 3.20 Å and 2 Fe at 3.23 Å"}, "lowest_mixture_of_other_formulas": [{"formula": "HfFe2", "space_group": "Fd-3m", "share_of_atoms": 0.375, "formation_energy_eV_per_atom": -0.256, "structure_is_from": "the Materials Project"}, {"formula": "Hf2Ir", "space_group": "Pnma", "share_of_atoms": 0.375, "formation_energy_eV_per_atom": -0.812, "structure_is_from": "OQMD"}, {"formula": "HfIr", "space_group": "Cmcm", "share_of_atoms": 0.25, "formation_energy_eV_per_atom": -1.053, "structure_is_by_analogy": true}], "energy_above_that_mixture_meV_per_atom": 54}, "notes_on_the_results": {"notes": ["Another structure of this formula, one from the Materials Project in space group Fm-3m, lies 38 meV per atom below the crystal. That structure has a formation energy of −0.648 eV per atom and 16.7 Å³ per atom, and is listed with 4 atoms in its primitive cell. On its own mesh of k-points, that structure's gap is zero in r²SCAN."]}, "run_times": {"relaxation_and_ground_state": ["The learned potential PET-OMat, first guess at the structure, which DFT may not use (4 atoms): 8 s on 4 vCPUs (AMD EPYC).", "r²SCAN single point, 16 runs: from 5 s (4 atoms, 576 k-points, spin-polarised, light settings) to 39 s (8 atoms, 288 k-points, spin-polarised, light settings) on 4 vCPUs, summing to 5.3 min.", "r²SCAN single point, 3 runs (spin-polarised): from 17 s (16 atoms, 180 k-points, light settings) to 98 s (16 atoms, 900 k-points) on 16 vCPUs, summing to 2.2 min.", "r²SCAN relaxation (4 atoms, 512 k-points, spin-polarised, 5 steps): 22 s on 4 vCPUs (Intel Xeon).", "r²SCAN relaxation, 7 runs (spin-polarised): from 12 s (8 atoms, 256 k-points, 7 steps) to 48 s (4 atoms, 3,600 k-points, 6 steps) on 16 vCPUs, summing to 3.4 min.", "r²SCAN single point with band energies (4 atoms, 3,600 k-points, bands at 277 k-points, spin-polarised): 21 s on 16 vCPUs (AMD EPYC).", "r²SCAN single point with density of states (4 atoms, 1,944 k-points, spin-polarised): 21 s on 4 vCPUs (AMD EPYC).", "r²SCAN+SOC single point with density of states (4 atoms, 1,944 k-points): 19 s on 16 vCPUs (AMD EPYC).", "Together these used 2.1 vCPU-hours."]}}